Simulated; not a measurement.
{"formula": "BaNiTiS3", "space_group": "Cmcm", "property": "orbital make-up of the electronic states", "method": {"name": "r²SCAN, with Löwdin's projections of the states", "program": "our DFT code", "known_error": "In our tests on 61 crystals, our DFT code and VASP agreed within 0.05 eV on a centre and 1 point on a share nine times in ten, but another choice of orbitals often changes a share by 10 to 60% of itself, and typically moves a centre by 0.1 eV, or by 0.3 for an early metal's d and 0.7 for a metal's p."}, "notes": ["Our DFT code projects the states on free atoms' orbitals, made orthogonal by Löwdin's method, and our own script averages over energy, so counts and shares are approximate.", "A shell's centre is the mean energy of the middle 80% of its filled states, over all its element's atoms, and its marks are the means around their 10% and 90% points. Its count includes its share of the bonds, so a formally empty shell has one too.", "Energies are from the Fermi level, and states are counted down to −12 eV, or −17 for Ba 5p, Ti 3d and S 3p. A shell may have gaps between its marks, so its centre is a mean and needn't be a level. Weight in a distant band can pull a mark far out, and the centre too.", "Densities of states are of both spins, and are converged to about 5%, except beside narrow peaks and in dips. Those at the Fermi level are averaged over about 0.1 eV, so beside a steep edge they take in its tail.", "The rest of the states lies in shells that aren't named, such as most elements' outer s, or in no orbital, as between the atoms. Most metals' empty p shells aren't projected on, so their neighbours' counts and shares take in part of that weight.", "The empty d shell of Ba is projected on for the shares, and not for the counts.", "The d shell of Ba is wide enough to take in part of the neighbours' states, so its weight at the Fermi level can be too high.", "These states are calculated without spin–orbit coupling, which would split Ba 5p."], "caution": "The crystal's structure or ground state is in some doubt; see the notes after the results.", "values": {"filled_shells": {"Ba 5p": {"electrons_per_atom": 6.0, "centre_eV": -13.68, "lower_mark_eV": -15.0, "upper_mark_eV": -12.6}, "Ni 3d": {"electrons_per_atom": 8.8, "centre_eV": -1.79, "lower_mark_eV": -4.4, "upper_mark_eV": -0.5}, "Ti 3d": {"electrons_per_atom": 2.8, "centre_eV": -3.17, "lower_mark_eV": null, "upper_mark_eV": -0.6}, "S 3p": {"electrons_per_atom": 4.9, "centre_eV": -4.4, "lower_mark_eV": -6.0, "upper_mark_eV": -2.0}}, "states_at_the_fermi_level_per_eV_per_atom": 0.23, "mean_states_per_eV_per_atom_in_ranges_from_the_fermi_level": {"−1.5 to 0 eV": 0.74, "−0.3 to 0 eV": 0.25, "0 to 0.3 eV": 0.32, "0 to 1.5 eV": 0.67}, "shares_at_the_fermi_level_percent": {"Ni 3d": 36, "Ti 3d": 36, "S 3p": 21, "Ba 5d": 3, "the rest": 4}, "states_at_the_fermi_level_per_eV_per_atom_of_its_element": {"Ba 5d": 0.042, "Ni 3d": 0.51, "Ti 3d": 0.5, "S 3p": 0.098}}, "structure": {"cell": {"a": 3.689, "b": 13.489, "c": 9.383}, "sites": [["Ba", "4c", 0, 0.257, 0.25], ["Ni", "4c", 0, 0.5325, 0.25], ["Ti", "4a", 0, 0, 0], ["S", "4c", 0, 0.9403, 0.25], ["S", "8f", 0, 0.3773, 0.5521]], "relaxed_in": "r²SCAN", "starting_structure": "a calculated one from the Alexandria database"}, "ground_state": {"method": "r²SCAN", "program": "our DFT code", "energy_above_hull_meV_per_atom": 39, "magnetic_order": "ferrimagnetic", "kind_of_order_is_decided_in_this_method": false}, "notes_on_the_results": {"notes": ["Part of Ti 3d lies far down, among the s bands, which pull its lower mark down to −7.7 eV, so that isn't given as a value.", "Within 1.5 eV of the Fermi level the density of states, per eV and atom and averaged over about 0.1 eV, is highest (1.48) at +1.00 eV. It stays above half of that from +0.68 to +1.23 eV. Within 1.5 eV of the Fermi level it is lowest (0.069) at +1.45 eV.", "The remaining notes are on the crystal's structure and ground state.", "The magnetic order is undecided, since the lowest states are too close to rank with confidence. DFT often gives a metal weak moments that the real one lacks, so this one's may not be real."]}, "run_times": {"this_property": ["Our DFT code, r²SCAN single point with density of states, 2 runs (12 atoms, 400 k-points, 2,268-point k-mesh for the density of states, spin-polarised): 1.7 to 2.3 min each on 16 vCPUs (AMD EPYC).", "Of these, the runs added for the analysis of the shells (methods run: r²SCAN) used 27 vCPU-minutes.", "Of these, the runs added for the analysis of the Fermi level (methods run: r²SCAN) used 37 vCPU-minutes.", "A calculation may also rest on runs that weren't added for it."]}}